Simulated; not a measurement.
{"formula": "RuH2Cl6", "space_group": "C2/c", "property": "refractive index and optical absorption", "method": {"name": "r²SCAN+rVV10 by independent particles, moved to HSE06's gap, without excitons, local fields, phonons or spin–orbit coupling", "program": "dft", "known_error": "We have no test on magnets, and in our tests on 54 other crystals with direct gaps over 1.2 eV, it missed the refractive index measured below the gap by 3% on average."}, "notes": ["The onsets share the error of HSE06's gap. In our one test on a magnet of a 4d or 5d metal HSE06's gap was about 2 eV wider than the measured one, and in 44 magnetic insulators of 3d metals it missed by 0.7 eV on average.", "Coordinates of k are in the reciprocal axes of the conventional cell.", "The remaining notes are on the crystal's structure and ground state.", "Without a U, the gap in r²SCAN+rVV10 of a compound with moments on an open d shell can be several times too narrow.", "r²SCAN+rVV10 can choose the wrong magnetic order, or give one to a crystal that really has none."], "caution": "Some of these results are doubtful; see the notes after them.", "values": {"refractive_index_at_long_wavelengths": 2.23, "electronic_permittivity": 4.96, "refractive_index_at_589_nm": 1.77, "refractive_index_at_589_nm_by_polarisation": {"nearly perpendicular to the ab plane": 0.96, "at 16° from b": 1.97, "at 16° from a": 2.14}, "birefringence_at_long_wavelengths": 0.538, "birefringence_at_589_nm": 1.181, "abbe_number": null, "onset_of_direct_absorption_at_1_per_μm_eV": 1.48, "onset_above_band_gap_eV": 0.0, "onset_of_direct_absorption_at_10_per_μm_eV": 1.49, "direct_absorption_at_589_nm_per_μm": 1.7, "efficiency_of_an_ideal_solar_cell_0.5_μm_thick_by_direct_absorption_percent": 25.3}, "structure": {"cell": {"a": 12.246, "b": 10.757, "c": 5.931, "beta": 96.89}, "sites": [["Ru", "4e", 0, 0.0893, 0.25], ["H", "8f", 0.125, 0.4764, 0.7914], ["Cl", "8f", 0.1064, 0.077, 0.6086], ["Cl", "8f", 0.1163, 0.2287, 0.1303], ["Cl", "8f", 0.1293, 0.4084, 0.6114]], "relaxed_in": "r²SCAN+rVV10", "starting_structure": "a calculated one from the Alexandria database"}, "ground_state": {"method": "r²SCAN+rVV10", "program": "dft", "energy_above_hull_meV_per_atom": 32, "magnetic_order": "ferromagnetic", "kind_of_order_is_decided_in_this_method": false}, "notes_on_the_results": {"notes": ["Every transition is moved up by 1.18 eV, which makes the least direct gap 1.48 eV, as in HSE06. That is also its band gap.", "The transition across r²SCAN+rVV10's least direct gap, at a point near k = (0.51, 0.39, 0.13), is weak: its Kane energy 2|p|²/m is 0.10 eV, as a mean over polarisations. No transition at that point up to 3.0 eV higher has a mean Kane energy of 1 eV. But absorption is strong just above that gap, so the transition across the least direct gap doesn't describe the edge.", "The polarisations' onsets lie close together: their spread, from where one reaches 1 per μm to where all do, is 0.07 eV.", "Up to 8 eV, the mean ε₂, smoothed by 0.1 eV, has 5 peaks, of which the lowest in energy and the most prominent are 6.8 at 1.6 eV, 3.1 at 3.1 eV, 2.9 at 5.2 eV and 3.9 at 6.2 eV.", "Light of 589 nm lies above the direct gap, so the index there is the real part of a complex one, which we haven't tested and which can change fast with the wavelength. The mean index rises by 0.8248 from 656 to 486 nm, for an Abbe number of 0.9, which doesn't count, since the crystal absorbs at or near those wavelengths.", "Sunlight (AM1.5G) offers 29.7 mA/cm² above the band gap of 1.48 eV, of which a film 500 nm thick on a mirror, with no reflection at its front, absorbs 23.3. With only the radiative loss of a perfect absorber with that gap, a film's efficiency would be 25.3%. That is as uncertain as the absorption near the edge.", "The shift exceeds the gap that it corrects, so the strength of the absorption near the edge is uncertain. Where that absorption is strong, the index is uncertain too, even at long wavelengths. In a magnet one shift for all transitions is crude, and those within an ion's own shell, which colour many such crystals, are missing. Its magnetic order, with its orbitals, has less symmetry than the given structure, and so adds to any difference between polarisations. Domains, or warmth, would average that part out. Local fields would lower the index and the absorption most for light polarised perpendicular to its chains.", "The remaining notes are on the crystal's structure and ground state.", "The magnetic order is undecided, since the lowest states are too close to rank with confidence.", "A distortion to a lower symmetry strains the crystal by up to 2.9% and shifts atoms by up to 0.08 Å, which is averaged out in the structure that is given.", "The ground state leaves out spin–orbit coupling, which is strong on Ru, and can change or remove the moments, and with them the order and any gap."]}, "run_times": {"this_property": ["HSE06 single point with band energies (18 atoms, 24 k-points, bands at 7 k-points, spin-polarised): 84 s on 16 vCPUs (Intel Xeon).", "r²SCAN+rVV10 single point with independent-particle optics (18 atoms, 112 k-points, 146 bands, k·p interpolation between the k-points, spin-polarised): 1.8 min on 16 vCPUs (Intel Xeon).", "r²SCAN+rVV10 single point with independent-particle optics (18 atoms, 112 k-points, 1 k-point for the optics, 33 empty bands, spin-polarised): 1.9 min on 16 vCPUs (Intel Xeon).", "Together these used 83 vCPU-minutes."]}}